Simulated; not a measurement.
{"formula": "NbS2Cl2", "space_group": "C2/m", "property": "relaxed structure and ground state", "method": {"name": "r²SCAN+rVV10", "program": "dft", "in_general": "The crystal is relaxed with density functional theory in a plane-wave PAW code, using r²SCAN+rVV10, with spin. That is r²SCAN, a meta-GGA functional, with the nonlocal rVV10 term for dispersion forces. DFT starts from a learned potential's guess (PET-MAD or PET-OMat) where that lies near the starting structure, and from the starting structure too where the guess goes far. A few collinear magnetic orders are tried wherever a moment survives, and the relaxation keeps the starting symmetry unless such an order lowers it. All this is at 0 K, for perfectly ordered crystals, without zero-point energy, spin–orbit coupling or a Hubbard U."}, "values": {"volume_Å3_per_atom": 21.65, "density_g_per_cm3": 3.5, "formation_energy_eV_per_atom": -1.283, "cohesive_energy_eV_per_atom": 4.39, "band_gap_eV": 1.64, "least_direct_gap_eV": 1.64, "magnetic_order": "none"}, "structure": {"cell": {"a": 6.258, "b": 11.107, "c": 6.666, "beta": 110.84}, "sites": [["Nb", "4g", 0, 0.129, 0], ["S", "4i", 0.1513, 0, 0.326], ["S", "4i", 0.3448, 0, 0.1413], ["Cl", "8j", 0.2235, 0.2075, 0.769]], "relaxed_in": "r²SCAN+rVV10", "starting_structure": "a measured one from the Crystallography Open Database", "before_relaxation": {"space_group": "C2/m", "cell": {"a": 6.278, "b": 11.091, "c": 6.693, "beta": 111.06}, "sites": [["Nb", "4g", 0, 0.1295, 0], ["S", "4i", 0.1468, 0, 0.3242], ["S", "4i", 0.3441, 0, 0.1477], ["Cl", "8j", 0.2214, 0.2077, 0.7653]]}}, "measured": ["Measured at an unlisted temperature: a = 6.278 Å, b = 11.091 Å, c = 6.693 Å and β = 111.06° (Rijnsdorp et al., Journal of Solid State Chemistry 30, 365, 1979; COD 1522781). The relaxed volume is 0.4% smaller. In the measured cell, the relaxed fractional coordinates put every atom within 0.05 Å of its measured place."], "notes_on_the_results": {"notes": ["Relaxed NbS₂Cl₂: space group C2/m, 10 atoms in the primitive cell, 21.65 Å³ per atom, 3.50 g/cm³", "Neighbours: Nb has 4 S (2 at 2.48 and 2 at 2.49 Å), 4 Cl (2 at 2.57 and 2 at 2.60 Å) and 1 Nb at 2.87 Å. S1 has 1 S at 2.01 Å and 2 Nb at 2.49 Å. S2 has 1 S at 2.01 Å and 2 Nb at 2.48 Å. Cl has 2 Nb at 2.57 and 2.60 Å (106° apart).", "The strongest bonds, judged by their lengths, form layers, and the shortest contact between those is S–S at 3.48 Å.", "Formation energy: −1.283 eV per atom, from bcc Nb (space group Im-3m), orthorhombic S₈ (space group Fddd) and Cl₂ molecules.", "Magnetism: no moments survive from a start with parallel spins.", "Band gap (r²SCAN+rVV10): 1.64 eV, direct, at the zone-boundary point k = (0, 1, 0.5). Here k is in the reciprocal axes of the conventional cell."]}, "run_times": {"this_calculation": ["r²SCAN+rVV10 single point (10 atoms, 45 k-points, spin-polarised): 11 s on 4 vCPUs (AMD EPYC).", "r²SCAN+rVV10 relaxation, 2 runs (10 atoms): 6 s (180 k-points, 2 steps) and 7 s (45 k-points, 8 steps) on 16 vCPUs (AMD EPYC).", "r²SCAN+rVV10 single point with band energies (10 atoms, 45 k-points, bands at 97 k-points): 9 s on 16 vCPUs (AMD EPYC).", "r²SCAN+rVV10 single point with band energies, 2 runs (10 atoms, 45 k-points): 13 s (bands at 26 k-points) and 15 s (bands at 28 k-points) on 4 vCPUs (AMD EPYC).", "Together these used 8.5 vCPU-minutes."]}}